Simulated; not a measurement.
{"series": "A vacancy on O's site in ordered InGaZnO4, at 3a (0, 0, 0.507), at each charge, as a scatterer of heat", "what_changes": "the charge", "about": "These values are gathered from the members' own records, and the series may have further members that aren't given here. A pair of members is compared in the methods that have both. The methods disagree on it if two put it in opposite orders, each by more than any stated margin, and it's otherwise too close to tell if one is within that margin. Signs are counted likewise. A percentage is null where the mean size is within the margin. Agreement between methods doesn't show that they're right.", "quantities": [{"quantity": "the thermal resistivity that 1e20 defects per cm³ add at 300 K, in m K/kW", "methods_and_checks": ["Each value is from VASP's force constants in that method, our T-matrix for one defect, and phono3py's Boltzmann equation, with our own sum over the three lowest branches. HSE06 and PBEsol take part of their force constants from r²SCAN, so the three aren't independent. Scattering by free carriers is left out, and for dopants that give them the measured added resistivity is typically four times r²SCAN's. For other impurities r²SCAN's is typically off by a factor of 1.6, either way. Both missed our pass mark of 1.5. Defects nearly always lower the conductivity, so the tally of signs says little here."], "members": [{"member": "a charge of +2", "r²SCAN": 7.75, "HSE06": 6.94, "PBEsol": 8.01}, {"member": "a charge of 0", "r²SCAN": 15.9, "HSE06": 14.8, "PBEsol": 18.9}], "agreement": {"all methods": {"on_each_member's_sign": {"agree": 2, "disagree": 0}, "on_each_pair's_order": {"agree": 1, "disagree": 0}}, "HSE06 against r²SCAN": {"on_each_member's_sign": {"agree": 2, "disagree": 0}, "on_each_pair's_order": {"agree": 1, "disagree": 0}, "mean_difference": -0.955, "mean_absolute_difference_as_percent_of_the_mean_size": 8.1, "mean_absolute_difference_in_changes_between_members_as_percent_of_their_mean_size": 3.6}, "PBEsol against r²SCAN": {"on_each_member's_sign": {"agree": 2, "disagree": 0}, "on_each_pair's_order": {"agree": 1, "disagree": 0}, "mean_difference": 1.63, "mean_absolute_difference_as_percent_of_the_mean_size": 13.8, "mean_absolute_difference_in_changes_between_members_as_percent_of_their_mean_size": 33.6}}}, {"quantity": "the fall in the conductivity, as a mean over directions, at 300 K with 1e20 defects per cm³, in per cent", "methods_and_checks": ["Each value is from VASP's force constants in that method, our T-matrix for one defect, and phono3py's Boltzmann equation, with our own sum over the three lowest branches. HSE06 and PBEsol take part of their force constants from r²SCAN, so the three aren't independent. Scattering by free carriers is left out, and for dopants that give them the measured added resistivity is typically four times r²SCAN's. For other impurities r²SCAN's is typically off by a factor of 1.6, either way. Both missed our pass mark of 1.5. Defects nearly always lower the conductivity, so the tally of signs says little here."], "members": [{"member": "a charge of +2", "r²SCAN": 16.0, "HSE06": 15.0, "PBEsol": 15.7}, {"member": "a charge of 0", "r²SCAN": 28.1, "HSE06": 27.3, "PBEsol": 30.6}], "agreement": {"margin": 1.0, "all methods": {"on_each_member's_sign": {"agree": 2, "disagree": 0}, "on_each_pair's_order": {"agree": 1, "disagree": 0}}, "HSE06 against r²SCAN": {"on_each_member's_sign": {"agree": 2, "disagree": 0}, "on_each_pair's_order": {"agree": 1, "disagree": 0}, "mean_difference": -0.9, "mean_absolute_difference_as_percent_of_the_mean_size": 4.1, "mean_absolute_difference_in_changes_between_members_as_percent_of_their_mean_size": 1.7}, "PBEsol against r²SCAN": {"on_each_member's_sign": {"agree": 2, "disagree": 0}, "on_each_pair's_order": {"agree": 1, "disagree": 0}, "mean_difference": 1.1, "mean_absolute_difference_as_percent_of_the_mean_size": 6.3, "mean_absolute_difference_in_changes_between_members_as_percent_of_their_mean_size": 23.1}}}]}